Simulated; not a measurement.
{"formula": "Y5Pd4Ag", "space_group": "P4/mmm", "property": "relaxed structure and formation energy", "method": {"name": "r²SCAN", "program": "dft", "known_error": "On alloys and other crystals with few anions or none in our tests, it missed measured formation enthalpies by 0.05 eV per atom and volumes by 1.5% on average. Its competing phases and elements may have used any of our builds. Put on one zero, their energies agreed within 0.13 meV per atom in nine of ten, but about one magnetic run in fifty ended in another state."}, "notes": ["A learned potential took the relaxation's first steps, and DFT finished it. No distortion of lower symmetry was looked for, except any that an order of spins or orbitals brings, so the crystal may be unstable against one.", "The hull is built from a list of measured and predicted phases of these elements, in the same method. Most of those were relaxed by a learned potential and then loosely by DFT, which in a few left the potential's cell as it was.", "In our tests the cohesive energies of 22 transition metals missed by 0.4 eV per atom on average, and a compound carries its elements' errors in proportion.", "The states at the Fermi level are averaged over about 0.1 eV.", "A label such as Y1 counts that element's sites, in the structure's order.", "The formation energy is relative to hcp Y (ferromagnetic in r²SCAN, unlike the real metal; the moments lower that metal by about 40 meV per Y atom), fcc Pd (ferromagnetic in r²SCAN, unlike the real metal; the moments lower that metal by about 10 meV per Pd atom) and fcc Ag.", "Our list of phases has no other structure of this formula, so none was compared."], "structure": {"cell": {"a": 3.513, "c": 17.734}, "sites": [["Y", "1a", 0, 0, 0], ["Y", "2g", 0, 0, 0.1965], ["Y", "2g", 0, 0, 0.3924], ["Pd", "2h", 0.5, 0.5, 0.0983], ["Pd", "2h", 0.5, 0.5, 0.2961], ["Ag", "1d", 0.5, 0.5, 0.5]], "relaxed_in": "r²SCAN", "before_relaxation": {"source": "a calculated one from the Alexandria database", "space_group": "P4/mmm", "cell": {"a": 3.532, "c": 17.863}, "sites": [["Y", "1a", 0, 0, 0], ["Y", "2g", 0, 0, 0.1971], ["Y", "2g", 0, 0, 0.3936], ["Pd", "2h", 0.5, 0.5, 0.0986], ["Pd", "2h", 0.5, 0.5, 0.2966], ["Ag", "1d", 0.5, 0.5, 0.5]]}}, "values": {"formation_energy_eV_per_atom": -0.772, "energy_above_hull_meV_per_atom": 29, "cohesive_energy_eV_per_atom": 4.76, "band_gap_eV": 0.0, "states_at_fermi_level_per_eV_per_atom": 0.6, "unenhanced_sommerfeld_coefficient_mJ_per_K2_per_mol_of_atoms": 1.42, "density_g_per_cm3": 7.42, "volume_Å3_per_atom": 21.88, "magnetic_order": "none", "dimensions_of_bonding": 3, "is_polar": false, "nearest_neighbours_Å": {"Y–Pd": 3.01, "Y–Ag": 3.13}, "neighbours": {"Y1": "8 Pd at 3.04 Å and 6 Y (2 at 3.48 and 4 at 3.51 Å)", "Y2": "8 Pd (4 at 3.03 and 4 at 3.05 Å) and 6 Y (1 at 3.47, 1 at 3.48 and 4 at 3.51 Å)", "Y3": "4 Pd at 3.01 Å, 4 Ag at 3.13 Å and 5 Y (1 at 3.47 and 4 at 3.51 Å)", "Pd1": "8 Y (4 at 3.03 and 4 at 3.04 Å) and 6 Pd (1 at 3.49 and 5 at 3.51 Å)", "Pd2": "8 Y (4 at 3.01 and 4 at 3.05 Å), 5 Pd at 3.51 Å and 1 Ag at 3.62 Å", "Ag": "8 Y at 3.13 Å, 4 Ag at 3.51 Å and 2 Pd at 3.62 Å"}, "lowest_mixture_of_other_formulas": [{"formula": "YPd", "space_group": "Cmcm", "share_of_atoms": 0.8, "formation_energy_eV_per_atom": -0.921, "structure_is_from": "the Materials Project"}, {"formula": "YAg", "space_group": "Pm-3m", "share_of_atoms": 0.2, "formation_energy_eV_per_atom": -0.323, "structure_is_from": "the Materials Project"}], "energy_above_that_mixture_meV_per_atom": 29}, "notes_on_the_results": {"notes": ["No lower state came from starting with parallel or opposed spins."]}, "run_times": {"relaxation_and_ground_state": ["The learned potential PET-MAD, first guess at the structure, which DFT may not use (10 atoms): 10 s on 4 vCPUs (AMD EPYC).", "r²SCAN single point, 12 runs: from 12 s (10 atoms, 144 k-points, light settings) to 37 s (20 atoms, 72 k-points, spin-polarised, light settings) on 4 vCPUs (AMD EPYC), summing to 4.0 min.", "r²SCAN single point (20 atoms, 81 k-points, spin-polarised, light settings): 13 s on 16 vCPUs (AMD EPYC).", "r²SCAN relaxation (10 atoms, 256 k-points, 4 steps): 11 s on 16 vCPUs (AMD EPYC).", "r²SCAN single point with band energies (10 atoms, 256 k-points, bands at 130 k-points): 11 s on 16 vCPUs (AMD EPYC).", "Together these used 26 vCPU-minutes."]}}